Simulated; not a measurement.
{"formula": "EuMgPd", "space_group": "Pnma", "property": "plasma frequency and Fermi velocity", "method": {"name": "r²SCAN", "program": "The DFT code and BoltzTraP2 26.3.1", "known_error": "In our tests on 28 metals, its plasma frequencies missed the measured ones by 13% in the median and were mostly too high, most of all in the magnets Fe and FeSn, at 1.7 and 2.6 times the measured."}, "notes": ["BoltzTraP2 interpolated the bands from 858 irreducible k-points. The sums over the Fermi surface are at 300 K, without spin–orbit coupling. The plasma frequency is Drude's, unscreened. All electrons are taken to have one mean free path λ, which isn't calculated. Correlations that make electrons heavier are left out.", "These are the figures of the magnetic order that is given, and can change much with that order.", "The remaining notes are on the crystal's structure and ground state.", "r²SCAN puts Eu's filled 4f levels too high, which narrows the gap of a compound of divalent Eu or closes it, and its volume can be 5% too small.", "r²SCAN can choose the wrong magnetic order in a metal."], "caution": "The crystal's structure or ground state is in some doubt; see the notes after the results.", "values": {"plasma_frequency_eV": 3.52, "rms_fermi_velocity_1e5_m_per_s": 4.39, "resistivity_times_mean_free_path_1e-16_ohm_m2": 19.3, "lowest_plasma_frequency_eV": 2.98, "highest_plasma_frequency_eV": 3.91, "resistivity_times_mean_free_path_along_best_axis_1e-16_ohm_m2": 15.6, "resistivity_times_mean_free_path_along_worst_axis_1e-16_ohm_m2": 25.7, "spin_polarisation_of_current_percent": -16}, "structure": {"cell": {"a": 7.458, "b": 4.361, "c": 8.638}, "sites": [["Eu", "4c", 0.0336, 0.25, 0.1764], ["Mg", "4c", 0.1352, 0.25, 0.5597], ["Pd", "4c", 0.2703, 0.25, 0.8756]], "relaxed_in": "r²SCAN", "starting_structure": "a measured one from the Crystallography Open Database"}, "ground_state": {"method": "r²SCAN", "program": "dft", "energy_above_hull_meV_per_atom": 0, "magnetic_order": "ferromagnetic", "kind_of_order_is_decided_in_this_method": false}, "notes_on_the_results": {"notes": ["The plasma frequency is 3.91 eV along b, 3.61 along a and 2.98 along c, with a root mean square of 3.52.", "The resistivity times λ is 15.6 × 10⁻¹⁶ Ω m² along b, 19.2 along a and 25.7 along c, with a harmonic mean of 19.3.", "The mean plasma frequency is 2.27 eV for the majority spin and 2.69 eV for the minority spin, which add in squares. In these sums the two spins have 0.41 and 0.16 states per eV and atom, with root-mean-square velocities of 3.36 and 6.29 × 10⁵ m/s. With one relaxation time, the current's spin polarisation is 16%, in favour of the minority spin.", "The remaining notes are on the crystal's structure and ground state.", "Learned potentials relaxed some other structures of this formula and put them higher, and DFT didn't calculate them, so one may still be lower.", "The magnetic order is undecided, since the lowest states are too close to rank with confidence."]}, "run_times": {"this_property": ["r²SCAN single point with band energies, 9 runs (12 atoms, 360 k-points, spin-polarised): from 44 s (bands at 60 k-points) to 91 s (bands at 320 k-points) on 16 vCPUs (AMD EPYC), summing to 9.6 min.", "BoltzTraP2, band interpolation and Boltzmann transport, 4 runs (12 atoms): from 16 s (41 bands, 340 irreducible k-points) to 24 s (41 bands, 858 irreducible k-points) on 4 vCPUs (AMD EPYC), summing to 76 s.", "Together these used 2.7 vCPU-hours."]}}